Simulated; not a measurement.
{"formula": "Ag3OsBr6Cl2", "space_group": "C2/m", "property": "orbital make-up of the electronic states", "method": {"name": "r²SCAN+rVV10, with Löwdin's projections of the states", "program": "our DFT code", "known_error": "In our tests on 61 crystals, our DFT code and VASP agreed within 0.05 eV on a centre and 1 point on a share nine times in ten, but another choice of orbitals often changes a share by 10 to 60% of itself, and typically moves a centre by 0.1 eV, or by 0.3 for an early metal's d and 0.7 for a metal's p."}, "notes": ["Our DFT code projects the states on free atoms' orbitals, made orthogonal by Löwdin's method, and our own script averages over energy, so counts and shares are approximate.", "A shell's centre is the mean energy of the middle 80% of its filled states, over all its element's atoms, and its marks are the means around their 10% and 90% points. Its count includes its share of the bonds, so a formally empty shell has one too.", "Energies are from the Fermi level, and states are counted down to −12 eV, or −17 for Br 4p and Cl 3p. A shell may have gaps between its marks, so its centre is a mean and needn't be a level. Weight in a distant band can pull a mark far out, and the centre too.", "Densities of states are of both spins, and are converged to about 5%, except beside narrow peaks and in dips. Those at the Fermi level are averaged over about 0.1 eV, so beside a steep edge they take in its tail.", "The rest of the states lies in shells that aren't named, such as most elements' outer s, or in no orbital, as between the atoms. Most metals' empty p shells aren't projected on, so their neighbours' counts and shares take in part of that weight.", "These states are calculated without spin–orbit coupling, which would split Br 4p and Os 5d.", "The remaining notes are on the crystal's structure and ground state.", "Without a U, r²SCAN+rVV10 can turn an insulating oxide or halide with moments into a metal.", "The magnetic orders were compared without spin–orbit coupling, which is strong on Os, and can change which is lowest.", "r²SCAN+rVV10 can give a metal moments that are too large, or that the real one lacks, and can choose the wrong order."], "structure": {"cell": {"a": 14.309, "b": 7.347, "c": 6.186, "beta": 103.92}, "sites": [["Ag", "2a", 0, 0, 0], ["Ag", "4f", 0.25, 0.25, 0.5], ["Os", "2d", 0, 0.5, 0.5], ["Br", "4i", 0.3879, 0, 0.7482], ["Br", "8j", 0.0958, 0.2599, 0.734], ["Cl", "4i", 0.1662, 0, 0.2444]], "relaxed_in": "r²SCAN+rVV10", "starting_structure": "a calculated one from the Alexandria database"}, "values": {"filled_shells": {"Ag 4d": {"electrons_per_atom": 9.8, "centre_eV": -2.76, "lower_mark_eV": -4.3, "upper_mark_eV": -1.2}, "Os 5d": {"electrons_per_atom": 6.2, "centre_eV": -3.63, "lower_mark_eV": -5.3, "upper_mark_eV": -0.9}, "Br 4p": {"electrons_per_atom": 5.3, "centre_eV": -2.97, "lower_mark_eV": -5.2, "upper_mark_eV": -0.9}, "Cl 3p": {"electrons_per_atom": 5.5, "centre_eV": -3.19, "lower_mark_eV": -5.1, "upper_mark_eV": -1.0}}, "states_at_the_fermi_level_per_eV_per_atom": 0.13, "mean_states_per_eV_per_atom_in_ranges_from_the_fermi_level": {"−1.5 to 0 eV": 0.79, "−0.3 to 0 eV": 0.33, "0 to 0.3 eV": 0.36, "0 to 1.5 eV": 0.17}, "shares_at_the_fermi_level_percent": {"Br 4p": 32, "Os 5d": 28, "Ag 4d": 22, "Cl 3p": 15, "the rest": 3}, "states_at_the_fermi_level_per_eV_per_atom_of_its_element": {"Ag 4d": 0.12, "Os 5d": 0.43, "Br 4p": 0.082, "Cl 3p": 0.12}}, "ground_state": {"method": "r²SCAN+rVV10", "program": "our DFT code", "energy_above_hull_meV_per_atom": 32, "magnetic_order": "antiferromagnetic"}, "notes_on_the_results": {"notes": ["Within 1.5 eV of the Fermi level the density of states, per eV and atom and averaged over about 0.1 eV, is highest (1.05) at the lower end of that range. Within 1.5 eV of the Fermi level it is lowest (0.000) at +1.25 eV.", "The remaining notes are on the crystal's structure and ground state.", "Spin–orbit coupling takes the ground state's density of states at the Fermi level from 0.13 to 0.29 per eV per atom."]}, "run_times": {"this_property": ["Our DFT code, r²SCAN+rVV10 single point with density of states (24 atoms, 100 k-points, 504-point k-mesh for the density of states, spin-polarised): 11 min on 16 vCPUs (Intel Xeon)."]}}